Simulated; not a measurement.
{"formula": "NbW5Mo4", "space_group": "P4/mmm", "property": "pair of antisites", "of": {"defect": "Nb and W on each other's sites", "charge": 0}, "method": {"name": "r²SCAN supercell, relaxed in a fixed cell", "program": "dft", "known_error": "It wasn't checked against measurement; in our tests larger cells changed it by up to 0.52 eV, and may change it by more where the two atoms aren't neighbours or leave their sites."}, "notes": ["Two nearby atoms of unlike elements, from among Mo, Nb and W, were exchanged in a supercell of 90 atoms that repeats every 9.5 Å, and all atoms were relaxed in the fixed cell.", "An element's sites are numbered in the order in which the structure lists them.", "The values leave out spin–orbit coupling."], "values": {"energy_to_exchange_two_nearby_atoms_eV": -0.33}, "structure": {"cell": {"a": 3.171, "c": 15.888}, "sites": [["Nb", "1a", 0, 0, 0], ["W", "1d", 0.5, 0.5, 0.5], ["W", "2h", 0.5, 0.5, 0.104], ["W", "2h", 0.5, 0.5, 0.302], ["Mo", "2g", 0, 0, 0.2021], ["Mo", "2g", 0, 0, 0.4007]], "relaxed_in": "r²SCAN", "starting_structure": "a calculated one from the Alexandria database"}, "ground_state": {"method": "r²SCAN", "program": "dft", "energy_above_hull_meV_per_atom": 25, "magnetic_order": "none"}, "notes_on_the_results": {"notes": ["The cheapest pair is Nb–W3 (5.30 Å), whose exchange takes −0.33 eV. Since that is below zero, the crystal is lower with some atoms exchanged than in this order.", "The mean distance to the atoms that were nearest to each site goes from 2.79 to 2.76 Å with W on Nb's site (8 W) and from 2.74 to 2.76 Å with Nb on W3's site (8 Mo).", "A learned potential (PET-OMat) gave DFT its first guesses, and found no other low minimum by pushing the atoms around this pair, leaving aside any in which it goes back. Also relaxed: Nb–W2 (2.79 Å), 0.22 eV higher; Mo1–W2 (2.73 Å), 0.27 eV higher; Mo2–Nb (7.11 Å), 0.28 eV higher; Mo2–Nb (6.37 Å), 0.28 eV higher; Mo2–W2 (5.22 Å), 0.29 eV higher; Mo1–Nb (3.21 Å), 0.33 eV higher; Mo1–W3 (2.75 Å), 0.36 eV higher; Mo1–W1 (5.24 Å), 0.37 eV higher; Mo2–W1 (2.74 Å), 0.38 eV higher; Mo2–W3 (2.74 Å), 0.38 eV higher. That comparison is only on the relaxation's coarser k-points."]}, "run_times": {"this_property": ["The learned potential PET-OMat, relaxations of a supercell with an antisite pair (90 atoms, 11 defect positions): 35 s on 16 vCPUs (Intel Xeon).", "r²SCAN relaxation in a fixed cell, 12 runs (90 atoms, 18 k-points): from 53 s (4 steps) to 3.3 min (5 steps) on 16 vCPUs, summing to 23 min.", "r²SCAN single point, 23 runs (90 atoms): from 80 s to 6.7 min (both of those: 18 k-points, spin-polarised) on 16 vCPUs, summing to 85 min.", "r²SCAN single point, 2 runs (10 atoms): 12 s (162 k-points) and 35 s (900 k-points) on 4 vCPUs (Intel Xeon).", "Together these used 29 vCPU-hours.", "Its runs, timed or not, include those on the perfect crystal."]}}